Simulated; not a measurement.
{"formula": "ScIr3B4", "space_group": "P6_3/m", "property": "surface energy and work function", "of": {"face": "(1 0 -1 0)", "terminations": ["Ir, with ScIr at 0.52 Å beneath it as cut", "Ir, with B at 0.17 Å beneath it as cut"]}, "method": {"name": "r²SCAN on a slab", "program": "dft", "known_error": "In our r²SCAN tests, work functions were 0.2 eV too low on average and up to 0.7 (37 faces of 16 crystals), and five elements' mean surface energies within 21% of measurement; compounds' are untested."}, "notes": ["The surface stress is rough: in our test on one face of a metal, it went from 0.8 to 1.9 N/m with the mesh and the thickness.", "The slab's two sides differ, so its energy and stress are their means, and any pair of numbers is in the order of the terminations.", "The slab is bare and stoichiometric. A learned potential (PET-OMat) chose its cut and starting positions, from which r²SCAN relaxed it, with its middle held. A reconstruction may have been missed, and no other thickness was tried.", "The values leave out spin–orbit coupling."], "structure": {"cell": {"a": 7.58, "c": 3.457}, "sites": [["Sc", "2c", "1/3", "2/3", 0.25], ["Ir", "6h", 0.3295, 0.0766, 0.25], ["B", "2b", 0, 0, 0], ["B", "6h", 0.4516, 0.4014, 0.25]], "relaxed_in": "r²SCAN", "starting_structure": "a measured one from the Crystallography Open Database", "slab": {"atoms": 32, "thickness_A": 13.1, "surface_cell": {"a": 3.46, "b": 7.58, "gamma": 90.0}}}, "values": {"mean_surface_energy_J_per_m2": 2.25, "work_function_eV": [4.17, 5.07], "mean_tensile_surface_stress_averaged_over_directions_N_per_m": 2.5, "outer_atoms_move_out_from_slab_middle_A": [{"Ir": -0.16}, {"Ir": -0.15}]}, "ground_state": {"method": "r²SCAN", "program": "dft", "energy_above_hull_meV_per_atom": 0, "magnetic_order": "none"}, "notes_on_the_results": {"notes": ["The cut breaks 22.9 Ir–B (2.15 to 2.42 Å), 15.3 Ir–Ir (2.85 Å), 11.4 Sc–B (2.58 to 2.60 Å) and 11.4 Sc–Ir (2.89 to 3.12 Å) bonds per nm², for the two new faces together."]}, "run_times": {"this_property": ["The learned potential PET-OMat, first guess at the structure, which DFT may not use (16 atoms): 9 s on 4 vCPUs (AMD EPYC).", "The learned potential PET-OMat, screening and relaxations of candidate slabs, 4 runs: from 2.0 min (at most 112 atoms, 1 face) to 5.3 min (at most 112 atoms, 11 faces) on 16 vCPUs (AMD EPYC), summing to 16 min.", "r²SCAN relaxation in a fixed cell, 5 runs (cell with vacuum): from 40 s (32 atoms, 55 k-points, 6 steps) to 3.5 min (96 atoms, 18 k-points, 8 steps) on 16 vCPUs (AMD EPYC), summing to 11 min.", "r²SCAN single point, 10 runs: from 11 s (16 atoms, 1,216 k-points) to 3.5 min (96 atoms, 40 k-points, cell with vacuum) on 16 vCPUs (AMD EPYC), summing to 12 min.", "Together these used 10 vCPU-hours.", "These runs were for 5 cuts of its faces together."]}}